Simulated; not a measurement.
{"formula": "Rb2Li2HfS4", "space_group": "C2/m", "property": "band gap", "method": {"name": "HSE06, without phonons or spin–orbit coupling, but for the values that name the coupling", "program": "dft", "known_error": "In our tests on 150 semiconductors to which it gave 1 to 4 eV, HSE06 missed the measured gap by 0.3 eV on average, and was up to about 1 eV too narrow in ionic ones."}, "notes": ["The change that spin–orbit coupling makes to the gap is from HSE06 made self-consistent with it.", "Coordinates of k are in the reciprocal axes of the conventional cell."], "structure": {"cell": {"a": 14.504, "b": 3.902, "c": 7.621, "beta": 109.28}, "sites": [["Rb", "4i", 0.1378, 0, 0.5607], ["Li", "4i", 0.3199, 0, 0.0172], ["Hf", "2a", 0, 0, 0], ["S", "4i", 0.1856, 0, 0.1572], ["S", "4i", 0.4847, 0, 0.217]], "relaxed_in": "r²SCAN", "starting_structure": "a calculated one from the Alexandria database"}, "values": {"band_gap_eV": 2.46, "gap_type": "direct", "valence_top_at": "Γ", "conduction_bottom_at": "Γ", "least_direct_gap_eV": 2.46, "band_gap_with_spin_orbit_eV": 2.45, "least_direct_gap_with_spin_orbit_eV": 2.45}, "ground_state": {"method": "r²SCAN", "program": "dft", "energy_above_hull_meV_per_atom": 9, "band_gap_eV": 1.88, "band_gap_with_spin_orbit_eV": 1.87, "magnetic_order": "none"}, "notes_on_the_results": {"notes": ["The conduction bands are as low at the zone-boundary point k = (1, 0, 0), to within 0.01 eV."]}, "run_times": {"this_property": ["HSE06 single point with band energies (9 atoms, 60 k-points, bands at 2 k-points): 18 s on 16 vCPUs (Intel Xeon).", "HSE06 single point (9 atoms, 30 k-points): 8 s on 16 vCPUs (AMD EPYC).", "HSE06+SOC single point (9 atoms, 30 k-points): 42 s on 16 vCPUs (AMD EPYC).", "Together these used 18 vCPU-minutes."]}}